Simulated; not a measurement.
{"formula": "SrBi2ZrO6", "space_group": "R3", "property": "relaxed structure and formation energy", "method": {"name": "r²SCAN", "program": "dft", "known_error": "On oxides and halides in our tests, it missed measured formation enthalpies by 0.07 eV per atom and volumes by 1% on average. Its competing phases and elements may have used any of our builds. Put on one zero, their energies agreed within 0.13 meV per atom in nine of ten, but about one magnetic run in fifty ended in another state."}, "notes": ["A learned potential took the relaxation's first steps, and DFT finished it. No distortion of lower symmetry was looked for, except any that an order of spins or orbitals brings, so the crystal may be unstable against one.", "The values with spin–orbit coupling rest on a further run, with no atom moved. All the others leave it out. In our tests on four compounds of Pb, formation energies lay 0.12 eV per atom below measured enthalpies on average without the coupling, and 0.03 below with it.", "The hull is built from a list of measured and predicted phases of these elements, in the same method. Most of those were relaxed by a learned potential and then loosely by DFT, which in a few left the potential's cell as it was.", "In our tests the cohesive energies of 22 transition metals missed by 0.4 eV per atom on average, and a compound carries its elements' errors in proportion.", "Without spin–orbit coupling, which lowers free atoms of Tl, Pb, Bi and Po, the cohesive energy is too high.", "A label such as Bi1 counts that element's sites, in the structure's order.", "Our list of phases has no other structure of this formula, so none was compared.", "With spin–orbit coupling a gap in r²SCAN is usually too narrow, so it needn't be nearer the real one than the gap without."], "caution": "Some of these results are doubtful; see the notes after them.", "structure": {"cell": {"a": 6.033, "c": 15.099}, "sites": [["Sr", "3a", 0, 0, 0], ["Bi", "3a", 0, 0, 0.2217], ["Bi", "3a", 0, 0, 0.7203], ["Zr", "3a", 0, 0, 0.5118], ["O", "9b", 0.0079, 0.4079, 0.7895], ["O", "9b", 0.078, 0.6717, 0.2832]], "relaxed_in": "r²SCAN", "before_relaxation": {"source": "a calculated one from the Alexandria database", "space_group": "R3", "cell": {"a": 6.038, "c": 15.445}, "sites": [["Sr", "3a", 0, 0, 0], ["Bi", "3a", 0, 0, 0.2203], ["Bi", "3a", 0, 0, 0.7193], ["Zr", "3a", 0, 0, 0.5102], ["O", "9b", 0.0033, 0.3902, 0.7865], ["O", "9b", 0.0755, 0.6779, 0.2796]]}}, "values": {"formation_energy_eV_per_atom": -2.346, "energy_above_hull_meV_per_atom": 92, "cohesive_energy_eV_per_atom": 5.26, "band_gap_eV": 3.53, "gap_is_direct": false, "least_direct_gap_eV": 3.6, "density_g_per_cm3": 7.25, "volume_Å3_per_atom": 15.87, "magnetic_order": "none", "formation_energy_with_spin_orbit_eV_per_atom": -2.254, "band_gap_with_spin_orbit_eV": 2.87, "least_direct_gap_with_spin_orbit_eV": 2.9, "dimensions_of_bonding": 3, "is_polar": true, "nearest_neighbours_Å": {"Zr–O": 2.05, "Bi–O": 2.21, "Sr–O": 2.42}, "neighbours": {"Sr": "6 O (3 at 2.42 and 3 at 2.58 Å) [SrO₆ octahedron, angles 74 to 111°]", "Bi1": "6 O (3 at 2.34 and 3 at 2.44 Å)", "Bi2": "6 O (3 at 2.21 and 3 at 2.65 Å) [distorted BiO₃ trigonal pyramid]", "Zr": "6 O (3 at 2.05 and 3 at 2.22 Å) [ZrO₆ octahedron, angles 75 to 104°]", "O1": "1 Zr at 2.05 Å, 2 Bi at 2.34 and 2.65 Å and 1 Sr at 2.58 Å", "O2": "2 Bi at 2.21 and 2.44 Å, 1 Zr at 2.22 Å and 1 Sr at 2.42 Å"}, "shortest_distances_of_other_pairs_Å": {"Bi–Zr": 3.15, "Sr–Bi": 3.35}, "lowest_mixture_of_other_formulas": [{"formula": "Bi2O3", "space_group": "P2_1/c", "share_of_atoms": 0.5, "formation_energy_eV_per_atom": -1.284, "structure_is_from": "the Materials Project"}, {"formula": "SrZrO3", "space_group": "Pnma", "share_of_atoms": 0.5, "formation_energy_eV_per_atom": -3.592, "structure_is_from": "the Materials Project"}], "energy_above_that_mixture_meV_per_atom": 92}, "notes_on_the_results": {"notes": ["In a separate calculation of its elastic constants at 0 K, a strain lowered the structure's energy, so it came out mechanically unstable. These values are for it undistorted.", "Through its 6 O, Sr shares a face with 1 Bi, edges with 3 Bi, and corners with 3 Bi and 6 Zr. Through its 6 O, Bi1 shares a face with 1 Sr, edges with 3 Zr, and corners with 3 Sr and 6 Bi (Bi–O–Bi 119 to 135°). Through its 6 O, Bi2 shares a face with 1 Zr, edges with 3 Sr, and corners with 6 Bi (Bi–O–Bi 119 to 135°) and 3 Zr. Through its 6 O, Zr shares a face with 1 Bi, edges with 3 Bi, and corners with 6 Sr and 3 Bi.", "The formation energy is relative to fcc Sr (ferromagnetic in r²SCAN, unlike the real metal; the moments lower that metal by about 8 meV per Sr atom), rhombohedral Bi, ω-Zr (lower in r²SCAN than its usual form) and O₂ molecules.", "No moments survive from a start with parallel spins.", "The band gap is indirect, from a point near k = (0.65, −0.41, 0.46) to the zone-boundary point k = (0, 0.5, 1). The least direct gap lies at a point near k = (0.14, 0.38, 1.05). Here k is in the reciprocal axes of the conventional cell.", "Without spin–orbit coupling, a wide gap in r²SCAN of an oxide of Bi is typically within about 10% of the measured edge of absorption."]}, "run_times": {"relaxation_and_ground_state": ["The learned potential PET-MAD, first guess at the structure, which DFT may not use (10 atoms): 20 s on 4 vCPUs (AMD EPYC).", "r²SCAN single point, 3 runs (10 atoms): from 5 s (50 k-points) to 11 s (4×4×4 k-mesh, spin-polarised) on 4 vCPUs (AMD EPYC), summing to 26 s.", "r²SCAN relaxation (10 atoms, 4×4×4 k-mesh, 8 steps): 19 s on 4 vCPUs (AMD EPYC).", "r²SCAN single point with band energies, 2 runs (10 atoms, 4×4×4 k-mesh): 10 s (bands at 39 k-points) and 13 s (bands at 81 k-points) on 4 vCPUs (AMD EPYC).", "r²SCAN+SOC single point with band energies, 2 runs (10 atoms, 50 k-points): 6 s (bands at 12 k-points) and 13 s (with a search for the band edges over many further k-points) on 16 vCPUs (AMD EPYC).", "Together these used 11 vCPU-minutes."]}}